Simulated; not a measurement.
{"title": "A matched pair for the selective deposition of Ru: Ru(cymene)(chd), with SiMe₂(NMe₂)₂ as the inhibitor, on Ru(0001) and on SiOCH", "precursor": "Ru(cymene)(chd) [(1,3-cyclohexadiene)(p-cymene)ruthenium]", "inhibitor": "SiMe₂(NMe₂)₂ [bis(dimethylamino)dimethylsilane]", "co-reactant": "H₂ [hydrogen]", "series": ["Selective deposition: each precursor, after SiMe₂(NMe₂)₂ [bis(dimethylamino)dimethylsilane], on two surfaces. The first is bare Ru(0001), and the second is methylated amorphous SiO₂ (a model of SiOCH), with 2.8 Si–CH₃ and 1.4 OH per nm²", "Selective deposition: Ru(cymene)(chd) [(1,3-cyclohexadiene)(p-cymene)ruthenium], after each inhibitor, on two surfaces. The first is bare Ru(0001), and the second is methylated amorphous SiO₂ (a model of SiOCH), with 2.8 Si–CH₃ and 1.4 OH per nm²"], "method": "Plane-wave PAW DFT, on periodic slabs. Learned potentials quenched any glass and proposed the poses and paths, and r²SCAN+rVV10 refined the lowest, so it gives the structures, bond lengths and charges. The other functionals' energies are single points on those structures, with hybrids only where the slab has a gap. A lower pose or path may exist, and only a few sorts of first reaction were searched. On a layer those were up to three sorts at what is left of the surface, and one attack on the inhibitor.", "known_errors": "Such calculations failed our test of whether they predict a measured selectivity. A kinetic rule, which we fixed beforehand, turned their energies into a call of growth on one surface, on the other, or with no selectivity. It was right for 22 of 50 published cases (44%), where always saying “no selectivity” is right for 25. Of the 25 selective cases it got 6 and had 3 backwards, and it called 9 of the other 25 selective. Where all the functionals agreed it was right for 19 of 38. On 24 further cases it got 11, as does that same guess. This tests the slabs, the energies and that rule together, and says nothing of any one energy's accuracy. The simpler comparisons of rates that are given here weren't tested themselves, and neither they nor the methods' agreement should be read as a forecast of whether or where a film grows. Each surface is one small, ideal patch, which is taken to stay as it is. A rate is that of the most reactive site that was found, however scarce, so a face with few such sites can seem as reactive as one with many. Steps, grain boundaries, dirt, later reactions, the precursor's decomposition in the gas and the growth of nuclei are left out, so a ratio of first steps' rates isn't a film's selectivity. This method's transition states missed our check against measurements: r²SCAN+rVV10 put 18 of 19, mostly of small molecules on silicon and metals, lower against the gas than experiments do, and was off by 0.38 eV on average (76% of their mean size, or 3.7 decades in a rate at 250 °C), and rev-vdW-DF2 by 0.30 eV (59%). A second check judged r²SCAN+rVV10's mean errors by pass marks that we fixed beforehand. Its measurements are mostly of small molecules, and its desorptions mostly of weakly bound ones, near 200 K. The 55 free-energy barriers to desorption from metals were 22% off, mostly too high, which passes, but is no better than guessing one value for all (rev-vdW-DF2 was 30% off, mostly too low, and misses). Without Au and Ag r²SCAN+rVV10's error is 32%, which would miss. The 31 on bare oxides and graphite were 18% off, which passes (rev-vdW-DF2 was 29% off, and misses). The 20 prefactors of desorption were 1.5 decades off, mostly too high, which only just passes, but is no better than guessing one value for all. The 16 free-energy barriers to a first reaction on metals were 26% off, mostly too low, which misses (rev-vdW-DF2 was 26% off, mostly too low, and misses). The 14 free-energy barriers to a layer's decomposition on metals were 51% off, mostly too high, which misses, and is no better than guessing one value for all (rev-vdW-DF2 was 50% off, and misses). The worst was four times too high, in a perfect layer that left its fragments no free site, and 3 more layers gave no value. The 10 chances that a precursor reacts at a collision were 4.2 decades off, too high in 8, which misses, and is no better than guessing one value for all (rev-vdW-DF2 was 4.0 decades off, too high in 8, and misses). About half of those references are our estimates from the dose that saturates a face, whereas the calculation is for its best site. The 12 chances that H₂ or CH₄ reacts at a collision with a metal were 1.6 decades off, too high in 12, which passes (rev-vdW-DF2 was 1.0 decades off, too high in 10, and passes). The 43 full layers' densities were 27% off, which misses. On metals the outcome was right for 42 of 43 molecules that react on heating, and 18 of 27 that leave whole, which misses. Another 5 of its slowest cases hadn't ended. No rate was checked for a precursor of Mo, Ru or Hf, on a native oxide, or for any precursor on a layer. The SiOCH slab may not be in its lowest form. ", "definitions": "Energies are electronic ones, in eV, with no zero-point term. A binding energy, a top and a reaction energy count from the surface and the molecule apart, and are negative where they lie lower. A reaction's top is its highest saddle, or what stands in for one, and its products may lie higher still. Its barrier is that top above the whole molecule's bound state, as it's given. No barrier was searched between that state and the gas or a path's start, so the desorption barrier is taken as the binding's size. A reaction's values are those of the site where its path was followed, and its product may lie lower at another. A table of the fastest reaction's rates takes each method's own fastest at each temperature. But on a layer each reaction's way in from the gas was followed too, and gives the top where it's the harder step. A layer's loss counts from the intact layer, with any co-reactant apart. It's that of one of the better-held molecules, so a weaker one may go sooner, and the last ones later. A method that has no value for it is given r²SCAN+rVV10's in the fates. Those and the uptakes are a freshly dosed layer's, before any co-reactant. A star marks what is bound to the surface, and ·H a molecule or ligand that has taken up a hydrogen.", "rates": {"about": "Rates are by transition-state theory, from each named method's energies on r²SCAN+rVV10's structures, with a value for each temperature. The spread is the range of the methods' logarithms. rev-vdW-DF2 and optB88-vdW are close kin, so their agreement shows little. Gases are ideal, with their translation, rigid rotation, symmetry number and spin. Calculated vibrations are r²SCAN+rVV10's harmonic ones, of the whole molecule and of the surface's light atoms that it engages. A small imaginary one counts as real, and any under 50 cm⁻¹ is raised to that. Estimated vibrations come from a rule of ours, which turns a gas's rigid motions into soft vibrations and is fitted to calculated ones, so their prefactors are only typical ones. On 919 calculated states, most of them outside that fit, it misses the free energy's thermal part by 12% on average (about 13-fold in a rate at 280 °C), and by far more with bulky ligands, so it's shifted to match a like calculated state where there is one. For a bulky precursor that is bonded or reacting on an insulator's layer, that shift instead comes from fits of ours to how tightly its structure is held, made on about 4,000 calculated states. With each face left out in turn, they miss those states' thermal part by 5% on average (about threefold in a rate at 250 °C). They're less sure in the most crowded states, and at a top that is no saddle. On a conductor's layer the same fits are used, and are less sure, since they were made on insulators. They're corrected there by half of their mean miss on the clean face, for that precursor or else for others. Every site is taken to cover 0.2 nm², to match the calculated one, to ignore its neighbours and to trap each molecule that strikes it while it's empty. Desorption follows from that by detailed balance. “At once” marks a constant over kT/h, about 10¹³ s⁻¹, where this theory fails and no spread is given. A reaction's rate is how fast an unreacted site is converted for good, if that were its only reaction. A product can fall back until its by-product leaves, or until a further step uses it up, which is assumed to take a second. Only the time that a site spends unreacted is counted, so a rate can exceed that step's. A layer's group that leaves as a molecule counts as lost only once it's in the gas. An H atom that splits off an arriving molecule on a metal is assumed not to return. The rate includes the wait for a molecule, so it can't exceed the collisions, and methods that all reach that limit may still differ on the barrier. Tunnelling, other conformers and a weakly bound molecule's free gliding are left out, so the spread isn't the whole error. These are single steps on an ideal face, and not rates of growth.", "celsius": [150, 250, 350], "pressures_Pa": {"precursor": 10, "inhibitor": 100, "co-reactant": 100}}, "surfaces": {"Ru(0001)": {"is": "bare Ru(0001)", "work_function_eV": {"r²SCAN+rVV10": 5.15}}, "SiOCH": {"is": "methylated amorphous SiO₂ (a model of SiOCH), with 2.8 Si–CH₃ and 1.4 OH per nm²", "note": "This is one patch of 1.5 nm² of one glass, whose sites differ from each other and from other patches'. It has strained small rings, and hollows about 5 Å deep. Its methyls are all on top, where a real low-k film also has them inside, and often pores.", "slab's_band_edges_from_the_vacuum_eV": {"r²SCAN+rVV10": {"highest_filled": -7.73, "lowest_empty": -1.43}, "HSE06-D3(BJ)": {"highest_filled": -8.57, "lowest_empty": -1.24}}}}, "precursor_on_the_clean_surfaces": {"SiOCH": {"cell": "1.45 nm², 109 atoms before the gas, 1×1 k-points and 540 eV", "doubts": ["Some of these results are doubtful; see the notes after them."], "whole_molecule": {"held_by": "no bond or hydrogen bond, going by distances", "shortest_distances_Å": {"its Ru to the face's H": 2.81}, "bader_charge_of_the_bound_molecule_e": 0.04, "binding_energy_eV": {"r²SCAN+rVV10": -0.93, "rev-vdW-DF2": -0.79, "optB88-vdW": -1.23, "HSE06-D3(BJ)": -1.02, "ωB97M-V": -1.08, "spread": "0.44 eV (47%)"}, "vibrations": "calculated", "desorption": {"log10_prefactor_per_second_at_250_C": 19.1, "log10_rate_constant_per_second": {"r²SCAN+rVV10": [9.4, 11.3, 12.5], "rev-vdW-DF2": [11.0, 12.6, "at once"], "optB88-vdW": [5.9, 8.4, 10.1], "HSE06-D3(BJ)": [8.3, 10.4, 11.8], "ωB97M-V": [7.6, 9.8, 11.3], "spread": [5.1, 4.2, null]}}}, "fastest_reaction_by_r²SCAN+rVV10_at_250_C": {"equation": "O–H* + Ru(cymene)(chd) → O–Ru(cymene)(chd·H)*", "doubts": ["Some of these results are doubtful; see the notes after them."], "sort": "addition of the face's O–H to its chd ligand and its Ru", "lengths_at_its_top_Å": {"O–H, parting": 1.87, "H–C, forming": 1.14, "Ru–O, forming": 2.92}, "bader_charge_of_the_gas's_atoms_at_its_end_e": 0.72, "vibrations": "calculated", "log10_prefactor_per_second_at_250_C": 12.0, "notes_on_the_results": {"doubts": ["By r²SCAN+rVV10 at 250 °C its product mostly falls back, so its rate rests on the assumed further step, and would be higher if that is quicker."]}}, "other_reactions": [{"equation": "O–H* + Ru(cymene)(chd) → O–Ru(chd)(cymene·H)*", "notes_on_the_results": {"doubts": ["At 250 °C its product mostly falls back.", "A path with a saddle 0.11 eV lower was passed over, for its poorer product or its other stages."]}}, {"equation": "Ru(cymene)(chd) → Ru(cymene)* + chd", "doubts": ["Some of these results are doubtful; see the notes after them."], "r²SCAN+rVV10": {"reaction_energy_with_the_by_product_in_the_gas_eV": 3.01}, "notes_on_the_results": {"doubts": ["Its saddle is that of one stage of the reaction, and wasn't joined to the reactants and the product, so a higher one may lie on the way."]}}], "notes_on_the_results": {"doubts": ["D3's coefficients for Ru switch near these structures, by a step of about 0.13 eV for each such atom, so HSE06-D3(BJ)'s values are less sure."]}}}, "inhibitor_on_the_clean_surfaces": {"Ru(0001)": {"cell": "1.01 nm², 64 atoms before the gas, 3×3 k-points and 510 eV", "whole_molecule": {"held_by": "2 bonds between its N and the face's Ru", "shortest_distances_Å": {"its N to the face's Ru": 2.3}, "its_most_stretched_bond": "Si–N, by 4%", "bader_charge_of_the_bound_molecule_e": 0.05, "binding_energy_eV": {"r²SCAN+rVV10": -2.08, "rev-vdW-DF2": -1.63, "optB88-vdW": -1.66, "spread": "0.45 eV (22%)"}, "vibrations": "calculated", "desorption": {"log10_prefactor_per_second_at_250_C": 20.5, "log10_rate_constant_per_second": {"r²SCAN+rVV10": [-3.6, 1.0, 4.1], "rev-vdW-DF2": [1.7, 5.3, 7.8], "optB88-vdW": [1.4, 5.0, 7.5], "spread": [5.3, 4.3, 3.7]}}}, "fastest_reaction_by_r²SCAN+rVV10_at_250_C": {"equation": "SiMe₂(NMe₂)₂ → C₆H₁₇N₂Si* + H*, by C–H scission", "doubts": ["Some of these results are doubtful; see the notes after them."], "sort": "scission of one of its C–H bonds", "lengths_at_its_top_Å": {"C–H, parting": 1.42}, "bader_charge_of_the_gas's_atoms_at_its_end_e": -0.55, "reaction_energy_eV": {"r²SCAN+rVV10": -2.75, "rev-vdW-DF2": -2.23, "optB88-vdW": -2.15, "spread": "0.60 eV (22%)"}, "vibrations": "calculated", "log10_prefactor_per_second_at_250_C": 12.3, "notes_on_the_results": {"doubts": ["Its reaction energy is that of a lower form of the product, to which no way was calculated."]}}, "other_reactions": [{"equation": "SiMe₂(NMe₂)₂ → SiMe₂(NMe₂)* + NMe₂*", "r²SCAN+rVV10": {"reaction_energy_eV": -2.41}, "notes_on_the_results": {"doubts": ["At 250 °C its product mostly falls back."]}}]}, "SiOCH": {"cell": "1.45 nm², 109 atoms before the gas, 1×1 k-points and 540 eV", "whole_molecule": {"held_by": "1 hydrogen bond between its N and the face's H", "shortest_distances_Å": {"its N to the face's H": 1.6}, "bader_charge_of_the_bound_molecule_e": 0.1, "binding_energy_eV": {"r²SCAN+rVV10": -0.92, "rev-vdW-DF2": -0.86, "optB88-vdW": -1.1, "HSE06-D3(BJ)": -0.95, "ωB97M-V": -0.9, "spread": "0.24 eV (26%)"}, "vibrations": "calculated", "desorption": {"log10_prefactor_per_second_at_250_C": 18.3, "log10_rate_constant_per_second": {"r²SCAN+rVV10": [8.5, 10.4, 11.6], "rev-vdW-DF2": [9.1, 10.8, 12.0], "optB88-vdW": [6.3, 8.6, 10.1], "HSE06-D3(BJ)": [8.0, 10.0, 11.3], "ωB97M-V": [8.6, 10.5, 11.7], "spread": [2.8, 2.2, 1.9]}}}, "fastest_reaction_by_r²SCAN+rVV10_at_250_C": {"equation": "O–H* + SiMe₂(NMe₂)₂ → O–SiMe₂(NMe₂)* + HNMe₂", "sort": "exchange of its NMe₂ with the face's O–H", "lengths_at_its_top_Å": {"O–H, parting": 1.72, "H–N, forming": 1.04, "Si–O, forming": 2.26}, "reaction_energy_with_the_by_product_in_the_gas_eV": {"r²SCAN+rVV10": -1.1, "rev-vdW-DF2": -1.01, "optB88-vdW": -1.2, "HSE06-D3(BJ)": -1.18, "ωB97M-V": -1.14, "spread": "0.19 eV (17%)"}, "desorption_barrier_of_the_by_product_eV": {"r²SCAN+rVV10": 0.42, "rev-vdW-DF2": 0.39, "optB88-vdW": 0.57, "HSE06-D3(BJ)": 0.47, "ωB97M-V": 0.46, "spread": "0.18 eV (43%)"}, "vibrations": "calculated", "log10_prefactor_per_second_at_250_C": 11.1}}}, "inhibitor_layers": {"Ru(0001)": {"form": "a layer of SiC₆H₁₇N₂ from SiMe₂(NMe₂)₂, held by C–Ru and N–Ru bonds (SiMe₂(NMe₂)₂ → SiC₆H₁₇N₂* + ½ H₂)", "molecules_in_the_cell": 3, "molecules_per_nm2": 1.9, "height_Å": 5.5, "bonds_to_the_face": {"C–Ru": {"for_each_molecule": 1.7, "mean_Å": 2.22}, "N–Ru": {"for_each_molecule": 1.3, "mean_Å": 2.29}}, "share_of_the_face_hidden_from_above": 0.93, "widest_opening_from_above_Å": 1.3, "widest_opening_with_one_missing_Å": 5.4, "energy_of_adding_the_first_eV": {"r²SCAN+rVV10": -2.2, "rev-vdW-DF2": -1.79, "optB88-vdW": -1.77, "spread": "0.43 eV (20%)"}, "loss_by_heat": {"equation": "C₆H₁₇N₂Si* → CH₂* + C₅H₁₅N₂Si*", "doubts": ["Only the scission of one of each molecule's Si–C bonds was searched. Its other bonds may part far sooner.", "Some of these results are doubtful; see the notes after them."], "reaction_energy_eV": {"r²SCAN+rVV10": -0.59, "rev-vdW-DF2": -0.53, "optB88-vdW": -0.32, "spread": "0.27 eV (46%)"}, "vibrations": "calculated and estimated", "log10_rate_of_crossing_its_top_per_molecule_per_second": {"r²SCAN+rVV10": [10.8, 11.1, 11.4], "rev-vdW-DF2": [10.8, 11.2, 11.4], "optB88-vdW": [8.9, 9.6, 10.1], "spread": [1.9, 1.6, 1.3]}, "notes_on_the_results": {"doubts": ["By r²SCAN+rVV10 at 250 °C its product mostly falls back, so its rate of crossing is an upper limit on its decomposing by this path.", "In C₆H₁₇N₂Si* → CH₂* + C₅H₁₅N₂Si* nothing was followed to the gas. Its products were reached by no joined path, and may still lie far above their lowest places. So the molecule may decompose nearly as fast as it crosses that top.", "Its reaction energy is that of a lower form of the product, to which no way was calculated."]}}, "loss_by_H₂": {"equation": "C₆H₁₇N₂Si* + H₂ → SiMe₂(NMe₂)₂ + H*", "doubts": ["Some of these results are doubtful; see the notes after them."], "reaction_energy_with_the_by_product_in_the_gas_eV": {"r²SCAN+rVV10": 0.63, "rev-vdW-DF2": 0.38, "optB88-vdW": 0.56, "spread": "0.25 eV (40%)"}, "vibrations": "calculated", "log10_rate_per_molecule_per_second": {"r²SCAN+rVV10": [0.7, 1.6, 2.1], "rev-vdW-DF2": [0.1, 0.9, 1.4], "optB88-vdW": [-0.5, 0.5, 1.1], "spread": [1.2, 1.1, 1.0]}, "notes_on_the_results": {"doubts": ["The layer is crowded, in that its weakest molecule gains 1.4 eV less than a lone one in r²SCAN+rVV10. Any one molecule's loss can relieve that, so a fast loss may only thin the layer."]}}}, "SiOCH": {"form": "a layer of SiC₄H₁₂N from SiMe₂(NMe₂)₂, held by Si–O bonds, in place of some of the face's H (SiMe₂(NMe₂)₂ + H* → SiC₄H₁₂N* + C₂H₇N)", "doubts": ["Some of these results are doubtful; see the notes after them."], "molecules_in_the_cell": 1, "molecules_per_nm2": 0.7, "height_Å": 3.2, "bonds_to_the_face": {"Si–O": {"for_each_molecule": 1.0, "mean_Å": 1.64}}, "share_of_the_face_hidden_from_above": 0.26, "widest_opening_from_above_Å": 9.1, "face's_protons_left_in_the_cell": {"O–H": 1}, "energy_of_adding_the_first_eV": {"r²SCAN+rVV10": -1.12, "rev-vdW-DF2": -1.04, "optB88-vdW": -1.25, "HSE06-D3(BJ)": -1.21, "ωB97M-V": -1.17, "spread": "0.21 eV (19%)"}, "loss_by_H₂": {"equation": "C₄H₁₂NSi* + H₂ → C₄H₁₃NSi + H*", "reaction_energy_with_the_by_product_in_the_gas_eV": {"r²SCAN+rVV10": 1.63, "rev-vdW-DF2": 1.53, "optB88-vdW": 1.8, "HSE06-D3(BJ)": 1.63, "ωB97M-V": 1.66, "spread": "0.27 eV (17%)"}, "vibrations": "calculated", "log10_rate_per_molecule_per_second": {"r²SCAN+rVV10": [-27.3, -21.5, -17.5], "rev-vdW-DF2": [-25.9, -20.4, -16.6], "optB88-vdW": [-27.0, -21.2, -17.3], "HSE06-D3(BJ)": [-27.5, -21.6, -17.6], "ωB97M-V": [-28.9, -22.8, -18.6], "spread": [3.0, 2.4, 2.0]}}, "notes_on_the_results": {"doubts": ["The layer that we call full hides 26% of the face, not counting the face's own groups, and has an opening 9.1 Å wide. One more molecule can be added, and only our criterion on its energy stops the layer there."]}}}, "precursor_on_a_full_layer": {"Ru(0001)": {"note": "These take the layer as given, though r²SCAN+rVV10 doesn't show it to stay at 150 or 250 or 350 °C.", "cell": "1.57 nm², with 178 atoms in the slab and its layer, 2×2 k-points and a cutoff of 510 eV", "whole_molecule": {"held_by": "no bond or hydrogen bond, going by distances", "shortest_distances_Å": {"its H to an inhibitor's N": 2.56}, "height_of_its_Ru_above_the_undisturbed_layer's_highest_heavy_atom_Å": 1.9, "bader_charge_of_the_bound_molecule_e": 0.0, "binding_energy_eV": {"r²SCAN+rVV10": -0.78, "rev-vdW-DF2": -0.64, "optB88-vdW": -0.96, "spread": "0.32 eV (41%)"}, "vibrations": "estimated", "desorption": {"log10_prefactor_per_second_at_250_C": 18.9, "log10_rate_constant_per_second": {"r²SCAN+rVV10": [11.0, 12.5, "at once"], "rev-vdW-DF2": [12.7, "at once", "at once"], "optB88-vdW": [8.8, 10.8, 12.1], "spread": [3.9, null, null]}}}, "fastest_reaction_by_r²SCAN+rVV10_at_250_C": {"equation": "Ru(cymene)(chd) → C₁₆H₂₁Ru* + H*, by C–H scission", "doubts": ["Some of these results are doubtful; see the notes after them."], "sort": "scission of one of its C–H bonds", "lengths_at_its_top_Å": {"C–H, parting": 1.63}, "reaction_energy_eV": {"r²SCAN+rVV10": 0.46, "rev-vdW-DF2": 0.98, "optB88-vdW": 0.76, "spread": "0.52 eV (113%)"}, "vibrations": "estimated", "log10_prefactor_per_second_at_250_C": 11.5, "notes_on_the_results": {"doubts": ["By r²SCAN+rVV10 at 250 °C its H could return within a second, so its rate holds only if that H is carried off.", "Its saddle wasn't followed down to the reactants and the products.", "The search moved inhibitors by up to 4.2 Å across the face, and the energies include that. No barrier to those moves was calculated, so the layer may block more than this shows."]}}, "other_reactions": [{"equation": "[C₆H₁₇N₂Si]* + Ru(cymene)(chd) → [C₆H₁₇N₂Si]Ru(cymene)* + chd, where the inhibitor's group is in square brackets", "notes_on_the_results": {"doubts": ["It rises to its products, with no saddle.", "In the learned potential its products didn't keep the equation's bonds while they lay together on the surface, so only their energy apart is given."]}}]}, "SiOCH": {"cell": "1.45 nm², with 126 atoms in the slab and its layer, 1×1 k-points and a cutoff of 540 eV", "not_searched": ["The clean face's reaction Ru(cymene)(chd) → Ru(cymene)* + chd wasn't searched here."], "whole_molecule": {"held_by": "no bond or hydrogen bond, going by distances", "shortest_distances_Å": {"its C to the face's H": 2.69}, "height_of_its_Ru_above_the_undisturbed_layer's_highest_heavy_atom_Å": 0.9, "bader_charge_of_the_bound_molecule_e": 0.02, "binding_energy_eV": {"r²SCAN+rVV10": -0.84, "rev-vdW-DF2": -0.77, "optB88-vdW": -1.13, "HSE06-D3(BJ)": -0.94, "ωB97M-V": -0.98, "spread": "0.36 eV (43%)"}, "vibrations": "estimated", "desorption": {"log10_prefactor_per_second_at_250_C": 18.9, "log10_rate_constant_per_second": {"r²SCAN+rVV10": [10.3, 12.0, 13.1], "rev-vdW-DF2": [11.1, 12.6, "at once"], "optB88-vdW": [6.7, 9.1, 10.7], "HSE06-D3(BJ)": [9.1, 11.0, 12.2], "ωB97M-V": [8.5, 10.5, 11.9], "spread": [4.4, 3.5, null]}}}, "other_reactions": [{"equation": "O–H* + Ru(cymene)(chd) → O–Ru(chd)(cymene·H)*", "doubts": ["Some of these results are doubtful; see the notes after them."], "r²SCAN+rVV10": {"reaction_energy_eV": 0.23}, "notes_on_the_results": {"doubts": ["At 250 °C its product mostly falls back.", "Its saddle wasn't followed down to the reactants and the products."]}}]}}, "precursor_on_a_layer_with_one_molecule_missing": {"Ru(0001)": {"note": "These take the layer as given, though r²SCAN+rVV10 doesn't show it to stay at 150 or 250 or 350 °C.", "cell": "1.57 nm², with 152 atoms in the slab and its layer, 2×2 k-points and a cutoff of 510 eV", "doubts": ["Some of these results are doubtful; see the notes after them."], "not_searched": ["No attack on the inhibitor was searched, since none of the usual sorts suits it and this precursor.", "The products of scission of its Ru–chd bond didn't keep their bonds as DFT relaxed them."], "whole_molecule": {"held_by": "no bond or hydrogen bond, going by distances", "shortest_distances_Å": {"its H to the face's Ru": 2.79}, "height_of_its_Ru_above_the_undisturbed_layer's_highest_heavy_atom_Å": 0.3, "bader_charge_of_the_bound_molecule_e": -0.09, "binding_energy_eV": {"r²SCAN+rVV10": -1.44, "rev-vdW-DF2": -1.21, "optB88-vdW": -1.59, "spread": "0.38 eV (26%)"}, "vibrations": "estimated", "desorption": {"log10_prefactor_per_second_at_250_C": 18.9, "log10_rate_constant_per_second": {"r²SCAN+rVV10": [3.1, 6.2, 8.2], "rev-vdW-DF2": [5.9, 8.4, 10.1], "optB88-vdW": [1.3, 4.7, 7.0], "spread": [4.6, 3.7, 3.1]}}}, "notes_on_the_results": {"doubts": ["The whole precursor also has a lower state between the inhibitors. In r²SCAN+rVV10 it lies at -1.47 eV from the gas, and a held structure on that way in at -0.37. The rates don't wait in it, and so may be too high where it's cool."]}}, "SiOCH": "The cell holds one molecule, so this is the clean surface."}, "comparison": {"about": "These are calculated steps on ideal slabs, and no forecast of whether or where a film grows, even where the methods agree. A rule that we built on such steps called 22 of 50 published cases of selective deposition rightly (44%), where always saying “no selectivity” gets 25. What follows comes from the same states as the rates above. The precursor's uptake is how often an empty site gains it for at least a second. Where the bound molecule stays that long, every collision is assumed to count, less any that a calculated saddle before that state turns back. Otherwise it's the collisions times the chance of its likeliest reaction that leaves its central atom there. It has a range where a product can fall back or carry that atom off, or where the whole molecule, if it ignored its neighbours, would fill most sites but leaves within a second, as the further step that uses that state up takes a second or no time. Where r²SCAN+rVV10 has a by-product leave within that second, its calculated exit is the further step, and gives no range. By our own criterion the inhibitor stays where a lone molecule takes the layer's form within 100 s at 100 Pa, and then can't return to the gas within a second. A form that loses an H to a metal, or an acidic one to a bare metallic nitride's N or a metal's adsorbed O (whose hop to the metal is assumed), stays instead unless it's over 0.2 eV uphill in free energy, with that H adsorbed or gone as H₂ at 0.1 Pa, and always where we lack the H's energy. The layer is then taken to be complete, unless heat removes one of its molecules, or takes one over the top of a scission on a metal (other than a β hydrogen's), within a second, which may only thin it, and the precursor then has no rate. Nor has it where a form that wouldn't last crosses such a top, or loses one of two fragments other than H, sooner than it returns to the gas. Otherwise, where no form stays the surface is taken to be clean, though a few molecules may still break there, and where only another form does, whose layer wasn't calculated, the precursor has no rate. A layer is full by our own cut-off on what a further molecule gains, and a missing molecule's site is as it was before the inhibitor came. Further bonds, cross-links and reactions of a molecule's leftover ligands are left out, and only a few sorts of loss were searched. A form that has given off a by-product is assumed not to return, though on a hydroxylated oxide it might, by taking a neighbouring OH's proton.", "the_inhibitor's_fate": {"Ru(0001)": {"note": "These leave out a possible way of decomposing, which wasn't searched.", "r²SCAN+rVV10": ["thins or decomposes", "thins or decomposes", "thins or decomposes"], "rev-vdW-DF2": ["thins or decomposes", "thins or decomposes", "thins or decomposes"], "optB88-vdW": ["thins or decomposes", "thins or decomposes", "thins or decomposes"]}, "SiOCH": {"note": "These leave out its decomposition, which has no calculated rate.", "r²SCAN+rVV10": ["stays", "stays", "stays"], "rev-vdW-DF2": ["stays", "stays", "stays"], "optB88-vdW": ["stays", "stays", "stays"], "HSE06-D3(BJ)": ["stays", "stays", "stays"], "ωB97M-V": ["stays", "stays", "stays"]}}, "log10_of_the_precursor's_uptake_on_Ru(0001)_over_that_on_SiOCH": {"without the inhibitor": {"r²SCAN+rVV10": ["8.4 to 13.7", "8.2 to 15.0", "8.0 to 15.8"], "rev-vdW-DF2": ["9.8 to 16.1", "9.3 to 16.9", "9.0 to 17.4"], "optB88-vdW": ["5.0 to 10.7", "5.4 to 12.5", "5.7 to 13.7"], "spread": [5.4, 4.4, 3.7]}}, "at_250_C": {"the inhibitor": "By r²SCAN+rVV10, on Ru(0001) the inhibitor thins or decomposes, and on SiOCH it stays. On Ru(0001) heat breaks up a better-held molecule of the layer in very roughly 10^-11 s (C₆H₁₇N₂Si* → CH₂* + C₅H₁₅N₂Si*, -0.6 eV), though its fragments may rejoin. What that leaves can differ from the calculated gap. On Ru(0001) H₂ removes a better-held molecule of the layer in about 10^-2 s (C₆H₁₇N₂Si* + H₂ → SiMe₂(NMe₂)₂ + H*, +0.6 eV), which may only thin it, as it's crowded. What that leaves can differ from the calculated gap. On SiOCH one more molecule would still lower the free energy, by about 0.5 eV, so a real layer may be denser, and may block better. On SiOCH the layer that we call full hides only 26% of the face, not counting any groups of the face's own. On SiOCH each of its molecules keeps a reactive group on its Si, whose further reactions are left out. On SiOCH no rate is given for the layer's loss by heat.", "without the inhibitor": "By r²SCAN+rVV10, on Ru(0001) the precursor binds by 3.4 eV and stays, and is assumed to be taken up at every collision, which is an upper limit, as any barrier on its way in is left out. On Ru(0001) its bound state already has a bond far longer than in the gas, and so is partly reacted. On SiOCH the precursor is taken up by reacting (O–H* + Ru(cymene)(chd) → O–Ru(cymene)(chd·H)*), at under 10^-10 s⁻¹, or at about 10^-4 s⁻¹ if that product, which can fall back, is used up at once. On SiOCH that reaction may have an easier way than the one that is given, so the rate may be too low. Its calculated uptake is at least tenfold faster on Ru(0001) by all 3 methods."}}}